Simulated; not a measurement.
{"formula": "Sr4InP", "space_group": "P4/mmm", "property": "plasma frequency and Fermi velocity", "method": {"name": "r²SCAN", "program": "The DFT code and BoltzTraP2 26.3.1", "known_error": "In our tests on 28 metals, its plasma frequencies missed the measured ones by 13% in the median and were mostly too high, most of all in the magnets Fe and FeSn, at 1.7 and 2.6 times the measured."}, "notes": ["BoltzTraP2 interpolated the bands from 234 irreducible k-points. The sums over the Fermi surface are at 300 K, without spin–orbit coupling. The plasma frequency is Drude's, unscreened. All electrons are taken to have one mean free path λ, which isn't calculated. Correlations that make electrons heavier are left out.", "These are the figures of the magnetic order that is given, and can change much with that order."], "caution": "The crystal's structure or ground state is in some doubt; see the notes after the results.", "values": {"plasma_frequency_eV": 1.61, "rms_fermi_velocity_1e5_m_per_s": 2.9, "resistivity_times_mean_free_path_1e-16_ohm_m2": 61.3, "lowest_plasma_frequency_eV": 1.5, "highest_plasma_frequency_eV": 1.82, "resistivity_times_mean_free_path_along_best_axis_1e-16_ohm_m2": 61.2, "resistivity_times_mean_free_path_along_worst_axis_1e-16_ohm_m2": 61.4, "spin_polarisation_of_current_percent": 96}, "structure": {"cell": {"a": 5.483, "c": 7.632}, "sites": [["Sr", "4i", 0, 0.5, 0.2594], ["In", "1a", 0, 0, 0], ["P", "1d", 0.5, 0.5, 0.5]], "relaxed_in": "r²SCAN", "starting_structure": "a calculated one from the Open Quantum Materials Database"}, "ground_state": {"method": "r²SCAN", "program": "dft", "energy_above_hull_meV_per_atom": 76, "magnetic_order": "ferrimagnetic"}, "notes_on_the_results": {"notes": ["The plasma frequency is 1.50 eV in the ab plane and 1.82 along c, with a root mean square of 1.61.", "The resistivity times λ is 61.4 × 10⁻¹⁶ Ω m² in the ab plane and 61.2 along c, with a harmonic mean of 61.3.", "The mean plasma frequency is 1.60 eV for the spin of the positive moments and 0.23 eV for the spin of the negative moments, which add in squares. In these sums the two spins have 0.42 and 0.03 states per eV and atom, with root-mean-square velocities of 2.98 and 1.59 × 10⁵ m/s. With one relaxation time, the current's spin polarisation is 96%, in favour of the spin of the positive moments.", "The remaining notes are on the crystal's structure and ground state.", "DFT often gives a metal weak moments that the real one lacks, so this one's may not be real."]}, "run_times": {"this_property": ["r²SCAN single point with band energies, 5 runs (6 atoms, 392 k-points, spin-polarised): from 24 s (bands at 234 k-points) to 32 s (bands at 320 k-points) on 16 vCPUs (Intel Xeon), summing to 2.3 min.", "BoltzTraP2, band interpolation and Boltzmann transport, 3 runs (6 atoms, 8 bands): from 4 s (42 irreducible k-points) to 5 s (100 irreducible k-points) on 4 vCPUs (AMD EPYC), summing to 13 s.", "Together these used 38 vCPU-minutes."]}}